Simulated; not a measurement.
{"formula": "Rb3Y3HfSe8", "space_group": "R-3m", "property": "orbital make-up of the electronic states", "method": {"name": "r²SCAN+rVV10, with Löwdin's projections of the states", "program": "our DFT code", "known_error": "In our tests on 61 crystals, our DFT code and VASP agreed within 0.05 eV on a centre and 1 point on a share nine times in ten, but another choice of orbitals often changes a share by 10 to 60% of itself, and typically moves a centre by 0.1 eV, or by 0.3 for an early metal's d and 0.7 for a metal's p."}, "notes": ["Our DFT code projects the states on free atoms' orbitals, made orthogonal by Löwdin's method, and our own script averages over energy, so counts and shares are approximate.", "A shell's centre is the mean energy of the middle 80% of its filled states, over all its element's atoms, and its marks are the means around their 10% and 90% points. Its count includes its share of the bonds, so a formally empty shell has one too.", "Energies are from the valence-band top, and states are counted down to −17 eV. A shell may have gaps between its marks, so its centre is a mean and needn't be a level. Weight in a distant band can pull a mark far out, and the centre too.", "The shares of the highest filled and the lowest empty state are means over any states that are degenerate with them. Those within 0.3 eV can differ, since a flatter band nearby can outweigh that state.", "The rest of the states lies in shells that aren't named, such as most elements' outer s, or in no orbital, as between the atoms. Most metals' empty p shells aren't projected on, so their neighbours' counts and shares take in part of that weight.", "The d shell of Y is wide enough to take in part of the neighbours' states, so its weight in the filled states can be too high.", "These states are calculated without spin–orbit coupling, which would split Hf 5d, Rb 4p and Se 4p.", "The remaining notes are on the crystal's structure and ground state.", "The gap in r²SCAN+rVV10 is typically 20 to 30% too narrow, by our tests.", "With spin–orbit coupling a gap in r²SCAN+rVV10 is usually too narrow, so it needn't be nearer the real one than the gap without."], "values": {"filled_shells": {"Rb 4p": {"electrons_per_atom": 6.0, "centre_eV": -10.6, "lower_mark_eV": -11.0, "upper_mark_eV": -10.4}, "Y 4d": {"electrons_per_atom": 1.8, "centre_eV": null, "lower_mark_eV": null, "upper_mark_eV": -1.1}, "Hf 5d": {"electrons_per_atom": 2.5, "centre_eV": null, "lower_mark_eV": null, "upper_mark_eV": -1.6}, "Se 4p": {"electrons_per_atom": 4.8, "centre_eV": -1.74, "lower_mark_eV": -3.0, "upper_mark_eV": -0.6}}, "shares_within_0.3_eV_of_the_valence_band_top_percent": {"Se 4p": 95, "Y 4d": 3, "Hf 5d": 1, "the rest": 2}, "shares_within_0.3_eV_of_the_conduction_band_bottom_percent": {"Y 4d": 42, "Hf 5d": 37, "Se 4p": 11, "the rest": 10}, "shares_of_the_highest_filled_state_percent": {"Se 4p": 99, "the rest": 1}, "shares_of_the_lowest_empty_state_percent": {"Y 4d": 46, "Hf 5d": 34, "Se 4p": 9, "the rest": 11}}, "structure": {"cell": {"a": 8.183, "c": 24.142}, "sites": [["Rb", "9d", 0.5, 0, 0.5], ["Y", "9e", 0.5, 0, 0], ["Hf", "3a", 0, 0, 0], ["Se", "6c", 0, 0, 0.2675], ["Se", "18h", 0.1581, 0.8419, 0.0633]], "relaxed_in": "r²SCAN+rVV10", "starting_structure": "a calculated one from the Alexandria database"}, "ground_state": {"method": "r²SCAN+rVV10", "program": "our DFT code", "energy_above_hull_meV_per_atom": 7, "magnetic_order": "none"}, "notes_on_the_results": {"notes": ["Part of Y 4d lies far down, among the s bands, which pull its lower mark down to −10.9 eV, and can pull its centre too, which comes out at −2.80 eV, so neither is given as a value.", "Part of Hf 5d lies far down, among the s bands, which pull its lower mark down to −9.7 eV, and can pull its centre too, which comes out at −2.84 eV, so neither is given as a value.", "The highest energy at which Rb 4p holds most of the states is −10.24 eV, and the next band begins 6.35 eV above that."]}, "run_times": {"this_property": ["Our DFT code, r²SCAN+rVV10 single point with density of states (15 atoms, 4×4×4 k-mesh, 8×8×8 k-mesh for the density of states): 60 s on 16 vCPUs (Intel Xeon)."]}}